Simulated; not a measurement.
{"formula": "RhPt6Al", "space_group": "P4/mmm", "property": "Bader charges", "method": {"name": "r²SCAN, with Bader's analysis of the density", "program": "our DFT code", "known_error": "In our tests on over 100 crystals, our DFT code's and VASP's mean charges of an element differed by 0.01 e in the median, and by about 0.3 e at most, in perchlorates, where our DFT code's match a calculation with all the electrons."}, "notes": ["Sites are numbered by element in the order of the structure's list, and are given only where an element's atoms differ by 0.05 e or more.", "A Bader charge is not an oxidation state: in a salt it's usually smaller, and in an alloy it also counts how the atoms share the space.", "Our own script averages the atoms' charges, and gives any maximum of the density on a bond between two like atoms of a non-metal or metalloid to those atoms.", "Electrons between the atoms, as in an electride, count as an atom's unless the density has a maximum there.", "The values leave out spin–orbit coupling.", "The remaining notes are on the crystal's structure and ground state.", "The magnetic orders were compared without spin–orbit coupling, which is strong on Rh, and can change which is lowest.", "r²SCAN can give a metal moments that are too large, or that the real one lacks, and can choose the wrong order."], "caution": "The crystal's structure or ground state is in some doubt; see the notes after the results.", "structure": {"cell": {"a": 3.908, "c": 7.802}, "sites": [["Rh", "1a", 0, 0, 0], ["Pt", "1c", 0.5, 0.5, 0], ["Pt", "1d", 0.5, 0.5, 0.5], ["Pt", "4i", 0, 0.5, 0.2536], ["Al", "1b", 0, 0, 0.5]], "relaxed_in": "r²SCAN", "starting_structure": "a calculated one from the Alexandria database"}, "values": {"mean_charges_e": {"Rh": 0.31, "Pt": -0.42, "Al": 2.2}, "charges_of_unlike_sites_e": {"Pt1": -0.14, "Pt2": -0.63, "Pt3": -0.43}, "mean_basin_volumes_Å3": {"Rh": 13.5, "Pt": 16.8, "Al": 5.0}}, "ground_state": {"method": "r²SCAN", "program": "our DFT code", "energy_above_hull_meV_per_atom": 38, "magnetic_order": "ferromagnetic", "kind_of_order_is_decided_in_this_method": false}, "notes_on_the_results": {"notes": ["The remaining notes are on the crystal's structure and ground state.", "The magnetic order is undecided, since the lowest states are too close to rank with confidence."]}, "run_times": {"this_property": ["Our DFT code, r²SCAN single point with Bader charges (8 atoms, 800 k-points, spin-polarised): 86 s on 4 vCPUs (AMD EPYC)."]}}